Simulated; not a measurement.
{"material": "amorphous SiO₂/largely crystalline HfO₂ with an oxide layer of 50% Ca and 50% Pb", "family": "dipole layers between amorphous silica and largely crystalline hafnia", "design": {"dopant": "Ca", "codopant": "Pb", "share": 50}, "added_cations_1e14_per_cm2": {"Ca": 3.63, "Pb": 3.63}, "method": "Learned potentials made this structure. NEP89 quenched the two films, and PET-MAD relaxed them, and then, with every mass set to 25 u, melted the middle of the stack at 5000 K, held it at 3200 K for 4.5 ps, cooled it to 1400 K in 9 ps and then to 100 K, and relaxed it. r²SCAN at 500 eV (PAW, Γ point, dipole correction) then relaxed it for up to 12 steps, towards 0.12 eV/Å. Atoms tagged 0 stayed where the potentials put them, and those tagged 2 moved as one body. The undoped stacks' and crystalline oxides' values were calculated beforehand in the DFT code, with the same PAW files. A threshold shift is the vacuum step of a blank, which is the same stack with a layer of HfO₂, less this stack's.", "check_against_measurements": "This method missed its check: for six elements, differences between mean shifts were 0.32 V off, where 0.25 was allowed and predicting no change gives 0.44. That supports a large change's direction, and not its size. The other quantities are unchecked. No measured shift was compared for Ca. No measured shift was compared for Pb.", "limits": "There is no silicon channel, gate metal or fixed charge, and the layer was put at the interface by hand. The potentials have no explicit long-range electrostatics. PET-MAD's energies favour large dipoles more than r²SCAN's do, so it probably exaggerates differences between layers. The slab's free faces can set its gap. The melt's height is fixed by an assumed volume for each oxide, which the added thickness mostly repeats.", "note": "This is one small glass. Its step scatters from glass to glass by 0.6 to 1.2 V, depending on the layer, so only the mean of many is a prediction. A state's shares are as the DFT code divides it among the atoms, and another division would give other shares.", "zero_of_the_shifts": "The blank only adds HfO₂ to HfO₂, which should shift nothing, yet its vacuum step lies 0.26 ± 0.05 V from that of the stack with no layer, for an unknown cause. So the zero of these shifts is unsure by about that much, and those from the blank were mostly more negative than the measured ones.", "threshold_shift_of_all_cells_V": {"mean": -0.841, "standard_error": 0.073, "cells": 128, "mean_from_the_stack_with_no_layer": -0.576}, "r2SCAN": {"vacuum_step_hafnia_less_silica_eV": -0.677, "slab_gap_eV": 3.502, "highest_filled_state_shares": {"Si": 0.0, "O": 0.79, "Hf": 0.05, "Ca": 0.01, "Pb": 0.15}, "lowest_empty_state_shares": {"Si": 0.03, "O": 0.38, "Hf": 0.03, "Ca": 0.01, "Pb": 0.55}, "threshold_shift_V": -0.924, "largest_force_left_eV_per_angstrom": 0.074, "dopants": {"Ca": {"effective_coordination_number": 4.09, "oxygen_bond_angstrom": 2.307, "share_of_its_oxygens_on_Si": 0.88, "share_of_its_oxygens_on_Hf": 0.12}, "Pb": {"effective_coordination_number": 3.19, "oxygen_bond_angstrom": 2.316, "share_of_its_oxygens_on_Si": 0.47, "share_of_its_oxygens_on_Hf": 0.6}}, "Si_O_Si_bridges": 40, "oxygens_on_one_Si": 16, "O_O_bonds": 0}, "structure_from_the_learned_potentials": {"cell_angstrom": [10.5, 10.5, 29.0], "elements": "Si Si Si Si O Si O O O O O O O O Si O Si O O O O Si Si O Si O Si Si O Si O Si O O Si O O Si Si O Si O O O Si O Si O O O O O O O O Si O O O Si O O O O O O Si O O O Si O O O O Hf Hf Hf O O Hf O Hf O Hf O O Hf O O Hf Hf O O Hf Hf O O Hf Hf O O O O Hf O O Hf O Hf O O Hf O O O O O O O Hf O O O O Hf Hf O O O O O Hf Hf O O O O O O O O Hf Hf Ca O Pb O O Pb O O Ca O Ca Ca O Pb Pb O", "tags": "1011010101001010100110011001000000101001000111001101111100101101010111101222222221111221111221211111112211122121212122121112112122111222121222221111111111111111", "positions_angstrom": [[9.632, 5.11, 16.185], [0.029, 0.477, 6.316], [3.726, 2.103, 11.863], [1.399, 1.065, 9.951], [0.359, 4.674, 5.676], [9.903, 3.33, 10.796], [9.82, 3.483, 7.699], [9.65, 3.268, 12.4], [0.684, 6.24, 7.886], [9.928, 5.61, 17.753], [0.181, 1.954, 5.664], [3.672, 9.9, 7.968], [10.307, 7.365, 10.205], [10.15, 7.222, 5.688], [4.284, 3.99, 9.62], [7.643, 7.976, 5.765], [10.33, 6.036, 9.3], [6.54, 6.491, 7.564], [8.519, 3.264, 5.396], [6.362, 10.317, 8.433], [4.481, 0.831, 12.584], [5.299, 6.483, 8.575], [2.772, 0.63, 7.366], [8.074, 4.615, 16.279], [9.684, 8.507, 11.216], [7.267, 3.893, 7.618], [9.726, 9.904, 8.837], [8.347, 2.415, 13.195], [4.418, 3.445, 8.067], [9.18, 8.419, 6.192], [9.658, 9.838, 5.516], [4.358, 3.107, 6.497], [4.987, 6.878, 5.485], [2.139, 1.494, 8.594], [3.712, 4.283, 14.258], [1.559, 10.446, 6.524], [5.711, 8.97, 12.547], [0.732, 6.16, 6.256], [6.57, 6.749, 5.975], [5.107, 7.956, 9.248], [3.713, 6.039, 6.148], [9.44, 8.628, 7.811], [3.912, 6.239, 7.752], [4.766, 5.288, 13.498], [5.031, 9.588, 8.868], [2.376, 5.122, 14.544], [8.556, 4.02, 8.573], [9.779, 0.637, 7.76], [4.744, 2.715, 10.657], [1.941, 8.773, 14.298], [2.232, 6.563, 5.755], [0.16, 2.036, 10.284], [5.391, 5.295, 9.701], [0.431, 9.152, 12.06], [8.438, 3.208, 9.979], [1.758, 8.447, 12.734], [7.074, 5.351, 5.325], [8.817, 5.601, 8.896], [0.125, 4.751, 10.39], [9.993, 3.36, 6.087], [1.746, 6.876, 12.403], [2.424, 1.362, 11.184], [3.708, 4.437, 5.8], [0.745, 10.112, 9.549], [3.584, 1.677, 6.408], [7.878, 1.15, 12.283], [7.146, 3.866, 5.993], [3.006, 4.6, 10.302], [4.782, 10.246, 10.367], [8.894, 9.645, 10.206], [4.525, 9.82, 11.92], [5.812, 2.971, 5.763], [1.801, 7.797, 17.824], [0.682, 6.508, 23.622], [7.685, 6.508, 23.615], [4.185, 10.389, 22.145], [5.934, 2.554, 23.245], [7.684, 10.391, 22.146], [5.934, 4.024, 21.852], [9.436, 6.553, 21.659], [9.433, 2.553, 23.252], [6.204, 8.161, 18.466], [2.501, 1.44, 19.502], [1.022, 0.798, 15.641], [0.632, 9.3, 18.504], [5.936, 6.552, 21.659], [9.435, 4.025, 21.861], [4.181, 3.82, 17.729], [4.204, 2.622, 19.458], [9.385, 2.946, 18.022], [5.7, 6.582, 19.541], [7.685, 5.139, 22.142], [7.68, 3.701, 23.672], [0.214, 3.823, 16.137], [0.685, 5.141, 22.148], [7.489, 4.076, 18.218], [5.742, 0.22, 17.911], [7.222, 3.538, 13.329], [10.078, 1.808, 16.211], [0.872, 3.978, 18.275], [4.28, 3.731, 15.69], [4.093, 5.384, 20.059], [2.431, 1.305, 21.662], [2.433, 9.277, 21.861], [9.361, 1.516, 19.57], [7.64, 2.77, 19.804], [4.005, 7.846, 19.582], [0.682, 10.391, 22.148], [5.936, 1.302, 21.662], [4.322, 9.336, 18.231], [2.43, 6.556, 21.664], [6.074, 2.794, 17.78], [4.184, 5.14, 22.143], [0.747, 2.605, 19.744], [4.186, 6.506, 23.618], [8.905, 1.875, 14.624], [9.433, 9.276, 21.856], [4.185, 3.699, 23.67], [4.233, 0.153, 20.043], [5.935, 9.274, 21.855], [5.967, 1.457, 19.487], [7.737, 0.217, 19.933], [2.556, 5.232, 17.929], [0.684, 1.259, 23.623], [3.361, 3.111, 13.077], [9.625, 6.696, 19.537], [2.434, 2.553, 23.248], [3.145, 8.968, 11.962], [7.683, 8.95, 23.673], [0.681, 8.951, 23.673], [0.605, 0.118, 20.045], [2.447, 10.394, 18.173], [2.393, 6.656, 19.485], [2.433, 7.804, 23.249], [4.185, 8.948, 23.672], [0.684, 3.702, 23.675], [0.721, 7.891, 20.031], [7.684, 1.259, 23.622], [4.005, 8.755, 16.388], [4.183, 1.257, 23.617], [2.434, 4.026, 21.859], [9.434, 1.304, 21.665], [5.935, 7.802, 23.245], [9.433, 7.803, 23.246], [6.808, 1.13, 10.227], [7.728, 5.666, 19.767], [7.6, 9.402, 17.326], [8.563, 8.0, 12.223], [9.916, 6.083, 14.977], [7.61, 9.556, 13.492], [0.696, 5.31, 19.939], [2.355, 2.678, 17.766], [2.483, 7.092, 15.81], [5.732, 5.279, 18.001], [0.592, 5.206, 13.29], [3.764, 6.288, 11.623], [9.292, 8.282, 18.411], [3.068, 0.082, 15.227], [6.942, 5.485, 14.168], [9.76, 0.415, 17.777]]}, "structure_after_r2SCAN": {"cell_angstrom": [10.5, 10.5, 29.0], "elements": "Si Si Si Si O Si O O O O O O O O Si O Si O O O O Si Si O Si O Si Si O Si O Si O O Si O O Si Si O Si O O O Si O Si O O O O O O O O Si O O O Si O O O O O O Si O O O Si O O O O Hf Hf Hf O O Hf O Hf O Hf O O Hf O O Hf Hf O O Hf Hf O O Hf Hf O O O O Hf O O Hf O Hf O O Hf O O O O O O O Hf O O O O Hf Hf O O O O O Hf Hf O O O O O O O O Hf Hf Ca O Pb O O Pb O O Ca O Ca Ca O Pb Pb O", "tags": "1011010101001010100110011001000000101001000111001101111100101101010111101222222221111221111221211111112211122121212122121112112122111222121222221111111111111111", "positions_angstrom": [[9.666, 4.957, 15.695], [0.029, 0.477, 6.316], [3.719, 2.071, 11.793], [1.373, 1.048, 9.931], [0.359, 4.674, 5.676], [9.85, 3.268, 10.765], [9.82, 3.483, 7.699], [9.532, 3.147, 12.336], [0.684, 6.24, 7.886], [10.022, 5.456, 17.241], [0.181, 1.954, 5.664], [3.672, 9.9, 7.968], [10.255, 7.329, 10.227], [10.15, 7.222, 5.688], [4.26, 4.023, 9.613], [7.643, 7.976, 5.765], [10.328, 6.02, 9.303], [6.54, 6.491, 7.564], [8.519, 3.264, 5.396], [6.367, 10.28, 8.304], [4.426, 0.756, 12.495], [5.299, 6.483, 8.575], [2.772, 0.63, 7.366], [8.123, 4.432, 15.838], [9.505, 8.453, 11.19], [7.267, 3.893, 7.618], [9.726, 9.904, 8.837], [8.136, 2.303, 12.975], [4.418, 3.445, 8.067], [9.18, 8.419, 6.192], [9.658, 9.838, 5.516], [4.358, 3.107, 6.497], [4.987, 6.878, 5.485], [2.139, 1.494, 8.594], [3.754, 4.283, 14.089], [1.559, 10.446, 6.524], [5.27, 8.682, 12.378], [0.732, 6.16, 6.256], [6.57, 6.749, 5.975], [5.102, 7.957, 9.233], [3.713, 6.039, 6.148], [9.44, 8.628, 7.811], [3.912, 6.239, 7.752], [4.728, 5.354, 13.318], [5.052, 9.574, 8.801], [2.391, 5.058, 14.382], [8.556, 4.02, 8.573], [9.779, 0.637, 7.76], [4.704, 2.706, 10.587], [2.033, 8.945, 14.111], [2.232, 6.563, 5.755], [0.108, 1.997, 10.215], [5.41, 5.29, 9.684], [0.188, 9.076, 12.118], [8.396, 3.187, 9.943], [1.665, 8.545, 12.605], [7.074, 5.351, 5.325], [8.817, 5.601, 8.896], [0.095, 4.7, 10.386], [9.993, 3.36, 6.087], [1.838, 6.962, 12.376], [2.378, 1.403, 11.148], [3.708, 4.437, 5.8], [0.734, 10.088, 9.55], [3.584, 1.677, 6.408], [7.686, 1.077, 12.008], [7.146, 3.866, 5.993], [3.004, 4.688, 10.279], [4.82, 10.278, 10.274], [8.844, 9.627, 10.154], [4.313, 9.787, 11.744], [5.812, 2.971, 5.763], [2.056, 7.701, 17.33], [0.778, 6.261, 23.088], [7.782, 6.261, 23.081], [4.282, 10.142, 21.61], [6.031, 2.306, 22.711], [7.781, 10.144, 21.612], [6.031, 3.777, 21.318], [9.533, 6.306, 21.125], [9.53, 2.306, 22.717], [6.352, 8.03, 18.065], [2.583, 1.236, 18.98], [1.064, 1.011, 14.847], [0.745, 9.095, 17.978], [6.032, 6.305, 21.125], [9.532, 3.777, 21.326], [4.27, 3.764, 17.49], [4.271, 2.412, 19.078], [9.458, 2.773, 17.533], [5.834, 6.413, 19.032], [7.782, 4.892, 21.608], [7.777, 3.454, 23.138], [0.227, 3.676, 15.613], [0.781, 4.894, 21.613], [7.58, 3.884, 17.767], [5.778, 0.07, 17.406], [7.037, 3.449, 13.074], [10.068, 1.681, 15.698], [0.953, 3.796, 17.755], [4.402, 3.71, 15.447], [4.217, 5.105, 19.456], [2.528, 1.057, 21.128], [2.53, 9.03, 21.327], [9.471, 1.32, 19.047], [7.755, 2.54, 19.333], [4.13, 7.61, 19.1], [0.779, 10.144, 21.613], [6.033, 1.054, 21.128], [4.426, 9.101, 17.721], [2.527, 6.308, 21.13], [6.115, 2.652, 17.396], [4.281, 4.893, 21.609], [0.824, 2.401, 19.225], [4.283, 6.259, 23.083], [8.62, 1.65, 14.378], [9.53, 9.028, 21.322], [4.282, 3.452, 23.136], [4.284, -0.082, 19.516], [6.032, 9.026, 21.321], [6.034, 1.266, 18.987], [7.856, -0.028, 19.321], [2.583, 5.078, 17.458], [0.78, 1.012, 23.088], [3.383, 3.085, 12.975], [9.718, 6.508, 19.019], [2.531, 2.306, 22.713], [2.818, 9.192, 11.583], [7.78, 8.703, 23.138], [0.778, 8.704, 23.139], [0.746, -0.107, 19.511], [2.546, 10.268, 17.531], [2.489, 6.471, 18.967], [2.53, 7.556, 22.715], [4.282, 8.701, 23.137], [0.781, 3.454, 23.141], [0.831, 7.678, 19.49], [7.781, 1.011, 23.087], [4.365, 8.553, 15.881], [4.28, 1.01, 23.082], [2.531, 3.779, 21.324], [9.53, 1.057, 21.131], [6.031, 7.555, 22.711], [9.53, 7.555, 22.711], [6.714, 1.237, 10.004], [7.844, 5.448, 19.275], [7.697, 9.321, 16.926], [8.269, 7.954, 12.053], [9.835, 5.92, 14.46], [7.215, 9.493, 13.268], [0.766, 5.104, 19.419], [2.48, 2.528, 17.306], [2.78, 7.12, 15.274], [5.898, 5.164, 17.483], [0.756, 5.097, 12.979], [3.882, 6.488, 11.544], [9.434, 8.092, 17.868], [3.119, 0.301, 15.092], [6.968, 5.438, 13.908], [9.978, 0.255, 17.235]]}, "run_times": ["melt and quench of 2 cells with the learned potential PET-MAD, 64 runs (160 atoms): 2,418 to 5,605 s each on 4 vCPUs (AMD EPYC, Intel Xeon).", "r²SCAN relaxation, 128 runs (160 atoms): 101 to 1,026 s each on 16 vCPUs (AMD EPYC, Intel Xeon).", "HSE06 single point, 4 runs (160 atoms): 413 to 654 s each on 16 vCPUs (AMD EPYC)."]}